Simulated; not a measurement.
{"material": "amorphous Sb₃₈As₂₂Te₄₀", "nominal_atomic_percent": {"As": 22.0, "Sb": 38.0, "Te": 40.0}, "how_its_cells_were_made": "A learned potential (a NEP) cooled 6 melts of about 100 atoms (starting temperature 1200 K) at 0.7 to 2.1 K/ps, under 0.3 GPa, and another, PET-MAD, annealed them. VASP, in r²SCAN+rVV10 without spin, then relaxed each glass's atoms and volume at 0 K. The melts were cooled under a load, which was chosen to bring six trial glasses near their measured densities. So fast a quench leaves more disorder than a real glass has, and the composition may really crystallise or unmix.", "cell": "Number 6 of 6. One cell's values scatter about the glass's.", "atoms_in_the_cell": {"As": 22, "Sb": 38, "Te": 40}, "structure": {"method": "A learned potential's quench, last relaxed in r²SCAN+rVV10 by our DFT code.", "cubic_cell_side_angstrom": 14.846, "positions_angstrom": {"As": [[0.7, 0.25, 6.02], [9.03, 11.85, 6.5], [1.61, 12.9, 0.17], [6.77, 2.3, 1.82], [6.43, 14.32, 12.28], [5.79, 5.98, 6.6], [0.79, 12.77, 5.14], [6.18, 5.4, 13.89], [8.61, 2.48, 3.51], [6.35, 1.92, 12.19], [14.24, 7.66, 7.28], [3.98, 2.37, 11.59], [7.35, 2.65, 10.03], [13.03, 9.34, 3.59], [2.89, 13.03, 3.88], [14.68, 10.46, 2.03], [9.48, 10.07, 4.81], [9.29, 7.06, 13.25], [5.19, 13.97, 9.4], [14.28, 9.04, 0.08], [11.56, 11.28, 4.08], [5.64, 7.53, 8.49]], "Sb": [[1.66, 0.72, 9.97], [0.55, 2.37, 0.34], [8.16, 4.98, 12.03], [4.76, 3.1, 3.43], [1.59, 9.67, 12.87], [14.46, 2.81, 7.79], [13.68, 12.58, 0.76], [6.92, 12.11, 10.35], [0.02, 6.04, 5.19], [8.33, 5.09, 7.0], [11.59, 9.28, 14.64], [13.25, 9.75, 9.63], [14.73, 9.75, 5.68], [10.36, 2.14, 7.52], [5.8, 8.07, 13.85], [7.51, 4.84, 1.28], [2.96, 11.24, 1.83], [0.4, 6.78, 1.33], [9.51, 14.77, 3.55], [12.44, 3.4, 2.96], [12.15, 6.01, 9.19], [3.01, 13.07, 10.65], [12.9, 2.3, 11.45], [11.66, 11.7, 12.9], [12.38, 0.74, 9.07], [9.49, 13.34, 9.67], [1.74, 14.73, 2.12], [1.58, 6.74, 8.69], [11.96, 4.42, 13.98], [14.78, 13.86, 8.35], [4.82, 3.2, 9.15], [11.06, 8.27, 6.03], [3.94, 13.91, 13.28], [3.67, 4.56, 13.25], [6.62, 7.51, 4.49], [8.38, 14.21, 14.07], [4.51, 13.17, 6.94], [7.03, 10.99, 2.84]], "Te": [[3.55, 2.61, 0.45], [0.16, 0.45, 12.37], [4.49, 5.8, 10.18], [11.34, 0.13, 5.64], [14.78, 4.13, 10.28], [0.39, 7.61, 11.43], [5.01, 5.86, 2.72], [12.41, 4.45, 6.68], [1.73, 7.88, 3.8], [10.14, 0.1, 11.91], [10.5, 3.98, 10.21], [10.74, 11.65, 1.63], [7.9, 0.66, 8.31], [13.91, 14.25, 3.03], [1.99, 4.56, 6.55], [9.66, 5.96, 4.66], [9.75, 7.59, 8.44], [7.43, 13.45, 4.96], [9.19, 3.22, 14.08], [8.75, 11.5, 13.55], [5.43, 12.93, 1.48], [2.03, 11.87, 7.49], [7.64, 8.38, 11.67], [11.83, 5.86, 1.62], [11.76, 7.24, 12.33], [4.99, 9.87, 4.49], [6.91, 2.76, 5.47], [12.57, 11.11, 7.21], [10.61, 10.48, 10.61], [0.43, 3.43, 3.05], [3.39, 8.65, 7.68], [12.29, 1.85, 0.59], [2.78, 7.87, 0.12], [7.23, 10.53, 7.83], [14.41, 11.78, 11.13], [0.19, 4.77, 13.76], [3.22, 0.84, 6.52], [4.05, 9.9, 11.21], [7.54, 8.5, 1.23], [4.84, 11.22, 13.6]]}}, "density": {"method": "The volume that VASP's r²SCAN+rVV10 gave after the learned potential's quench.", "known_error": "It was about 4% under the measured density in 32 chalcogenide glasses and films.", "g_per_cm3": 5.77}, "thermal_conductivity": {"method": "Calculated by the harmonic theory of Allen and Feldman, in r²SCAN+rVV10 without spin, by our plane-wave PAW DFT code. That relaxed the cell's atoms again at its volume, to 0.003 eV/Å, and found its force constants by perturbation theory, at 300 eV and Γ. They were interpolated to 4×4×4 wavevectors, with the long-ranged forces of the Born charges. A mode's diffusivity sums its couplings to the others by the heat flux, and we gave that sum's delta function a Gaussian's standard deviation of 0.29 meV, which is four spacings of the lower half of the modes. The modes have Bose–Einstein statistics, and the structure is frozen at every temperature. Anharmonicity, the long free paths of sound waves, any electrons' heat and a film's interfaces are left out.", "known_error": "It usually reads low, and it failed its check on changes. For about 35 chalcogenide glasses and films at room temperature, it gave a median of about 0.75 of the measured value, and 0.6 to 1.15 for eight in ten. Most bulk selenides read about 0.7, as did Ge₂Sb₂Te₅, the best-measured film, while one laboratory's films and two Te-rich glasses mostly read high. It followed the changes among bulk Ge–Ga–Se glasses, but among like tellurides it did worse than assuming none. Other temperatures are unchecked, and many such glasses soften or crystallise below 600 K.", "at_300_k_w_per_m_k": 0.154, "along_x_y_and_z_at_300_k_w_per_m_k": [0.15, 0.146, 0.166], "by_temperature_w_per_m_k": {"100 K": 0.145, "150 K": 0.15, "200 K": 0.152, "250 K": 0.153, "300 K": 0.154, "400 K": 0.155, "500 K": 0.155, "600 K": 0.155}}, "dielectric_response": {"method": "Perturbation theory in r²SCAN+rVV10 by our DFT code, on one shifted k-point, with the ions' part from the harmonic modes at Γ. One soft mode can dominate that part in a cell.", "known_error": "These weren't checked against measurements, and defect levels in a quenched cell's gap can inflate them. In 99 chalcogenide cells the electronic constant was a median 6% above that of a method in VASP, and the static one 9%. In this cell, the program warned that the k-points may be too few for this response.", "electronic_dielectric_constant": 21.4, "static_dielectric_constant": 51.3, "mean_born_charges_e": {"As": -0.39, "Sb": 2.65, "Te": -2.3}}, "notes_on_the_results": {"remarks": ["2 of the 6 melts showed Bragg peaks at first, and ended amorphous only when cooled again, faster."]}, "run_times": ["r²SCAN+rVV10 relaxation, perturbation theory with a field and Allen–Feldman sums in our DFT code (100 atoms): 3,289 s on 16 vCPUs (AMD EPYC)."]}